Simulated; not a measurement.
{"formula": "PbBi2Po4", "space_group": "R-3m", "property": "one free layer's structure and bands, and the energy to peel it off the crystal", "method": {"name": "r²SCAN+rVV10, with HSE06 for the gap that is marked so", "program": "dft", "known_error": "In our tests its exfoliation energies lay within the wide scatter of measurements for three crystals and 35% under the one measurement for a fourth, the gaps of 11 monolayers were on average a fifth narrower than tunnelling spectra give on a substrate (which itself narrows them), and the ionisation energies of three dichalcogenides were within 0.15 eV of the usual values on a substrate, so that with the narrow gaps their affinities came out 0.4 to 0.6 eV too large, while wide-gap BN's ionisation energy was 1.5 eV too small. Those tests were all without HSE06."}, "notes": ["The layer's other figures leave out spin–orbit coupling.", "The layer was relaxed with about 14 Å of vacuum between its images, keeping its symmetry, and wasn't tested for distortions or unstable vibrations. Its cell is converged to about 0.3% by its stress, with any steps made between relaxations in fixed cells.", "The space group and the ground state are the bulk crystal's, as are the sizes of the errors in the later notes, though their warnings about the method hold for the layer too.", "The remaining notes are on the crystal's structure and ground state.", "Nearly all the compounds of Po from which the hull is built are copies of like elements' compounds, so a missing competing phase is likelier than usual.", "Without spin–orbit coupling, the gap in r²SCAN+rVV10 of a compound of Pb, Bi or Po can be far wider than the real one, as it is in PbTe and Bi₂Te₃.", "With spin–orbit coupling a gap in r²SCAN+rVV10 is usually too narrow, so it needn't be nearer the real one than the gap without."], "caution": "Some of these results are doubtful; see the notes after them.", "values": {"exfoliation_energy_meV_per_Å2": 24.3, "exfoliation_energy_meV_per_atom": 62, "layer_band_gap_eV": 0.73, "layer_gap_is_direct": false, "layer_least_direct_gap_eV": 1.03, "layer_valence_top_at": "a point 0.2 of the way from Γ to K", "layer_conduction_bottom_at": "Γ", "layer_band_gap_hse06_eV": 0.82, "layer_band_gap_with_spin_orbit_eV": 0.0, "layer_ionisation_energy_eV": 5.05, "layer_electron_affinity_eV": 4.32, "layer_magnetic_order": "none", "layer_thickness_between_outermost_nuclei_Å": 11.67, "layer_strain_when_freed_percent": -0.9, "layer_spacing_in_the_crystal_Å": 14.27, "shortest_contact_between_layers_Å": 3.76}, "structure": {"free_layer": {"layer_group_in_its_standard_setting": "p-3m1", "cell": {"a": 4.506, "b": 4.506, "gamma": 120.0}, "columns": ["element", "x", "y", "height_Å"], "atoms": [["Pb", 0.0, 0.0, 0.0], ["Bi", 0.6667, 0.3333, -4.083], ["Bi", 0.3333, 0.6667, 4.083], ["Po", 0.0, 0.0, -5.837], ["Po", 0.3333, 0.6667, -2.003], ["Po", 0.6667, 0.3333, 2.003], ["Po", 0.0, 0.0, 5.837]], "relaxed_in": "r²SCAN+rVV10"}, "bulk_crystal": {"cell": {"a": 4.545, "c": 42.817}, "sites": [["Pb", "3a", 0, 0, 0], ["Bi", "6c", 0, 0, 0.4276], ["Po", "6c", 0, 0, 0.1353], ["Po", "6c", 0, 0, 0.2871]], "relaxed_in": "r²SCAN+rVV10", "starting_structure": "a guess, made by putting other elements into another crystal's structure, with its cell estimated from like compounds, by learned potentials and a fit to DFT's volumes"}}, "ground_state": {"method": "r²SCAN+rVV10", "program": "dft", "energy_above_hull_meV_per_atom": 0, "magnetic_order": "none"}, "notes_on_the_results": {"notes": ["Where the edges lie is less sure than the gap, since other valleys may come close.", "In HSE06, by the DFT code, at the same positions and without spin–orbit coupling, the layer's gap is 0.82 eV, indirect by 0.34 eV. The crystal's gap in HSE06 is 0.25 eV.", "In the DFT code's r²SCAN+rVV10, the layer's gap is none, or under 0.05 eV, with spin–orbit coupling and 0.73 eV without. The coupling may have inverted the bands, which wasn't tested.", "The shortest contact between the crystal's layers is Po–Po, which may be partly a chemical bond, unlike those in the van der Waals crystals of our tests.", "The remaining notes are on the crystal's structure and ground state.", "Spin–orbit coupling takes the ground state's density of states at the Fermi level from 0.00 to 0.11 per eV per atom."]}, "run_times": {"this_property": ["r²SCAN+rVV10 single point, 7 runs (7 atoms): from 10 s (36 k-points, cell with vacuum) to 65 s (147 k-points) on 4 vCPUs, summing to 5.8 min.", "r²SCAN+rVV10 single point (7 atoms, 147 k-points): 12 s on 16 vCPUs (AMD EPYC).", "r²SCAN+rVV10 relaxation in a fixed cell, 3 runs (7 atoms, 49 k-points, cell with vacuum): from 60 s (4 steps) to 3.2 min (5 steps) on 4 vCPUs (Intel Xeon), summing to 6.8 min.", "r²SCAN+rVV10 single point with band energies, 12 runs (7 atoms, 49 k-points, cell with vacuum): from 12 s (bands at 6 k-points) to 66 s (bands at 41 k-points) on 4 vCPUs, summing to 5.2 min.", "HSE06 single point with band energies, 5 runs (7 atoms): from 37 s to 1.8 min (both of those: 100 k-points, bands at 3 k-points) on 16 vCPUs, summing to 4.5 min.", "r²SCAN+rVV10+SOC single point with band energies (7 atoms, 36 k-points, bands at 12 k-points, cell with vacuum): 42 s on 16 vCPUs (AMD EPYC).", "Together these used 2.6 vCPU-hours."]}}